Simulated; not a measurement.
{"formula": "AgSn2BrCl4", "space_group": "C2/m", "property": "relaxed structure and formation energy", "method": {"name": "r²SCAN+rVV10", "program": "dft"}, "notes": ["The values with spin–orbit coupling rest on a further run, with no atom moved. All the others leave it out.", "The hull is built from a list of measured and predicted phases of these elements, in the same method. Most of those were relaxed by a learned potential and then loosely by DFT, which in a few left the potential's cell as it was.", "In our tests the cohesive energies of 22 transition metals missed by 0.4 eV per atom on average, and a compound carries its elements' errors in proportion.", "A label such as Cl1 counts that element's sites, in the structure's order.", "Our list of phases has no other structure of this formula, so none was compared.", "r²SCAN+rVV10 puts Cu's and Ag's filled d levels too high, so such a compound's gap is typically 1 to 2 eV too narrow, and can close."], "caution": "Some of these results are doubtful; see the notes after them.", "values": {"formation_energy_eV_per_atom": -0.991, "energy_above_hull_meV_per_atom": 32, "cohesive_energy_eV_per_atom": 3.09, "band_gap_eV": 2.73, "gap_is_direct": false, "least_direct_gap_eV": 2.85, "density_g_per_cm3": 4.75, "volume_Å3_per_atom": 24.78, "magnetic_order": "none", "formation_energy_with_spin_orbit_eV_per_atom": -0.981, "band_gap_with_spin_orbit_eV": 2.66, "least_direct_gap_with_spin_orbit_eV": 2.8, "dimensions_of_bonding": 3, "is_polar": false, "nearest_neighbours_Å": {"Ag–Cl": 2.74, "Sn–Cl": 2.8, "Sn–Br": 3.12}, "neighbours": {"Ag": "6 Cl (4 at 2.74 and 2 at 2.76 Å) [AgCl₆ octahedron, angles 80 to 100°]", "Sn": "6 Cl at 2.80 to 3.18 Å and 2 Br at 3.12 Å", "Br": "4 Sn at 3.12 Å", "Cl1": "1 Ag at 2.76 Å and 3 Sn (2 at 2.80 and 1 at 3.18 Å)", "Cl2": "2 Ag at 2.74 Å and 3 Sn (1 at 2.89 and 2 at 3.10 Å)"}, "shortest_distances_of_other_pairs_Å": {"Ag–Sn": 3.89}, "lowest_mixture_of_other_formulas": [{"formula": "SnCl2", "space_group": "Pnma", "share_of_atoms": 0.75, "formation_energy_eV_per_atom": -1.218, "structure_is_from": "the Materials Project"}, {"formula": "AgBr", "space_group": "Fm-3m", "share_of_atoms": 0.25, "formation_energy_eV_per_atom": -0.436, "structure_is_from": "the Materials Project"}], "energy_above_that_mixture_meV_per_atom": 32}, "structure": {"cell": {"a": 12.576, "b": 4.086, "c": 8.282, "beta": 111.29}, "sites": [["Ag", "2a", 0, 0, 0], ["Sn", "4i", 0.1849, 0, 0.7124], ["Br", "2d", 0, 0.5, 0.5], ["Cl", "4i", 0.1728, 0, 0.3221], ["Cl", "4i", 0.3687, 0, 0.0465]], "relaxed_in": "r²SCAN+rVV10", "before_relaxation": {"source": "a calculated one from the Alexandria database", "space_group": "C2/m", "cell": {"a": 13.511, "b": 4.051, "c": 9.802, "beta": 120.21}, "sites": [["Ag", "2a", 0, 0, 0], ["Sn", "4i", 0.1795, 0, 0.7502], ["Br", "2d", 0, 0.5, 0.5], ["Cl", "4i", 0.184, 0, 0.2749], ["Cl", "4i", 0.3751, 0, 0.0681]]}}, "notes_on_the_results": {"notes": ["DFT reaches this structure both by itself and after a learned potential has taken the relaxation's first steps. No distortion of lower symmetry was looked for, except any that an order of spins or orbitals brings, so the crystal may be unstable against one.", "The crystal's relaxation moved far from the starting structure.", "Through its 6 Cl, Ag shares edges with 2 Ag and 6 Sn, and corners with 6 Sn. Through its 2 Br and 6 Cl, Sn shares faces with 2 Sn, edges with 3 Ag and 5 Sn, and corners with 3 Ag and 2 Sn.", "The formation energy is relative to fcc Ag, grey Sn, solid Br₂ and Cl₂ molecules.", "No moments survive from a start with parallel spins.", "The band gap is indirect, from the zone-boundary point k = (0, 0, 0.5) to a point near k = (0.4, 0, −0.4). At their nearest, the two edges' k-points lie 0.26 Å⁻¹ apart. The least direct gap lies at a point near k = (0.13, 0, −0.46). Here k is in the reciprocal axes of the conventional cell."], "on_the_method": {"known_error": "On compounds with a large volume per atom in our tests, it missed measured formation enthalpies by 0.06 eV per atom and volumes by 1.7% on average. Its competing phases and elements may have used any of our builds. Put on one zero, their energies agreed within 0.13 meV per atom in nine of ten, but about one magnetic run in fifty ended in another state."}}, "run_times": {"relaxation_and_ground_state": ["The learned potential PET-MAD, first guess at the structure, which DFT may not use (8 atoms): 11 s on 4 vCPUs (AMD EPYC).", "r²SCAN+rVV10 single point, 3 runs (8 atoms): from 12 s (36 k-points) to 18 s (48 k-points, spin-polarised) on 4 vCPUs (Intel Xeon), summing to 46 s.", "r²SCAN+rVV10 relaxation, 2 runs (8 atoms): 7 s (225 k-points, 2 steps) and 13 s (60 k-points, 8 steps) on 16 vCPUs (Intel Xeon).", "r²SCAN+rVV10 relaxation, 3 runs (8 atoms): from 14 s (36 k-points, 2 steps) to 27 s (30 k-points, 8 steps) on 4 vCPUs (Intel Xeon), summing to 61 s.", "r²SCAN+rVV10 single point with band energies (8 atoms, 60 k-points, bands at 88 k-points): 9 s on 16 vCPUs (Intel Xeon).", "r²SCAN+rVV10 single point with band energies, 2 runs (8 atoms, 60 k-points): 9 s (bands at 11 k-points) and 15 s (bands at 32 k-points) on 4 vCPUs (Intel Xeon).", "r²SCAN+rVV10+SOC single point with band energies (8 atoms, 36 k-points, bands at 10 k-points): 8 s on 16 vCPUs (Intel Xeon).", "Together these used 19 vCPU-minutes."]}}